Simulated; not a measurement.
{"formula": "Na3Ca(BO3)2", "space_group": "P-3m1", "property": "a calculation that gave no result", "of": {"calculation": "magnetocrystalline anisotropy", "settings": {"functional": "r2SCAN", "self-consistent": false}}, "method": {"name": "magnetocrystalline anisotropy, for the crystal as relaxed in r²SCAN", "program": "dft"}, "notes": ["The remaining notes are on the crystal's structure and ground state.", "r²SCAN can give a metal moments that are too large, or that the real one lacks, and can choose the wrong order."], "caution": "The crystal's structure or ground state is in some doubt; see the notes after the results.", "structure": {"cell": {"a": 5.333, "c": 6.242}, "sites": [["Na", "1a", 0, 0, 0], ["Na", "2d", "1/3", "2/3", 0.2117], ["Ca", "1b", 0, 0, 0.5], ["B", "2d", "1/3", "2/3", 0.7444], ["O", "6i", 0.1856, 0.8144, 0.7475]], "relaxed_in": "r²SCAN", "starting_structure": "a calculated one from the Alexandria database"}, "ground_state": {"method": "r²SCAN", "program": "dft", "energy_above_hull_meV_per_atom": 82, "magnetic_order": "ferromagnetic", "kind_of_order_is_decided_in_this_method": false}, "notes_on_the_results": {"notes": ["The anisotropy is not settled, since the spins' response to spin–orbit coupling could not be solved.", "The remaining notes are on the crystal's structure and ground state.", "The magnetic order is undecided, since a rougher run with opposed spins, which are slight within the atomic spheres, ended near or below parallel spins and wasn't followed up.", "The ground state's Fermi level lies about 0.5 eV below a gap of about 3.1 eV, with 1 hole between them for every 12 atoms. The crystal's carriers and moments are those of holes in its anions' p bands. A functional without exact exchange spreads such holes too far, and so can a hybrid on the same symmetric structure. A real crystal would probably trap them, on single anions or in bonds between two, and not be a magnetic metal."]}, "run_times": {"this_calculation": ["r²SCAN single point with force-theorem magnetic anisotropy, stopped by an error (12 atoms, 288 k-points, spin-polarised): 17 s on 16 vCPUs (Intel Xeon)."]}}